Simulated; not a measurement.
{"formula": "ZnO", "space_group": "P6_3mc", "property": "point defect", "of": {"defect": "Li on Zn's site"}, "method": {"name": "HSE06 supercell at one k-point, with the atoms relaxed from where r²SCAN left them after a search in PBEsol, and corrected for its size, with r²SCAN's changes of energy in a larger supercell of 140 atoms", "program": "VASP 6.6.1, with our DFT code for the band gap and the permittivities, and pydefect 0.10.1 for the correction", "known_error": "Only two deep acceptors' levels were checked, which were 0.06 and 0.13 eV deeper than measured; it binds localised holes less deeply than our study in r²SCAN, by up to 2 eV in the widest gaps; those tests had no larger supercell and no relaxation in the hybrid."}, "notes": ["Charges from +1 to −1 were calculated, in a supercell of 72 atoms whose images lie 9.7 Å apart. There, at one mean-value k-point, away from Γ, VASP relaxed nine defect structures with PBEsol, and then, with r²SCAN, the best at each charge that the defect held. A relaxation stops, often at its first step in the second functional, once it is predicted to gain under 4 meV more in the first or 8 meV in the second, and that gain is counted. One that runs out of steps may have up to 50 meV left. The size correction (after Kumagai and Oba) uses a static permittivity of 8.8 to 9.7 by axis.", "Only the nearest neighbours are listed, so longer bonds may be left out.", "The remaining notes are on the crystal's structure and ground state.", "The gap of an oxide of Zn, Cd, In or tetravalent Sn in r²SCAN is often half the real one."], "caution": "Some of these results are doubtful; see the notes after them.", "structure": {"cell": {"a": 3.235, "c": 5.212}, "sites": [["Zn", "2b", "1/3", "2/3", 0], ["O", "2b", "1/3", "2/3", 0.3795]], "relaxed_in": "r²SCAN", "starting_structure": "a measured one from the Crystallography Open Database"}, "values": {"host_band_gap_eV": 2.53, "stable_charges": [0, -1], "further_charges_may_be_stable": true, "transition_levels": [{"charges": "0/-1", "above_valence_band_eV": null, "below_conduction_band_eV": null}]}, "ground_state": {"method": "r²SCAN", "program": "our DFT code", "energy_above_hull_meV_per_atom": 0, "magnetic_order": "none"}, "notes_on_the_results": {"notes": ["VASP then relaxed the perfect cell and three of the defect's structures in HSE06, on the same lattice. The perfect cell's atoms hardly moved. The valence-band top is the perfect cell's highest level, moved by r²SCAN's step from its k-point to the true top, and the gap of 2.5 eV is HSE06's by our DFT code.", "With r²SCAN, VASP also relaxed the states that are stable or nearly so in a larger supercell, of 140 atoms whose images lie 12.4 Å apart, and corrected them likewise. That changed their energies by +0.11 eV at 0 and −0.01 eV at −1. HSE06 wasn't run in that cell, and its energies at those charges are given the same changes. A still larger cell might move a level by up to as much again, either way.", "As the Fermi level rises through the gap, the defect's charge goes from 0 to −1. (0/−1) isn't settled: at a charge of 0, the study in r²SCAN, with self-interaction taken out, traps its hole, and the hybrid binds it less than that study does, and by under 0.6 eV if at all, starting from a structure from that study. It isn't known whether the defect can turn positive.", "Counting from the valence-band top, the study from r²SCAN's energies, in the same gap, has (0/−1) at 0.37 eV. That study's energy at a charge of 0 isn't plain r²SCAN's, whose self-interaction tends to spread a carrier. The trapped hole's energy is taken from its orbital, as calculated in the same structure without that carrier.", "At a charge of −1, it has 4 O at 1.97 Å, where Zn had 4 O at 1.97 Å.", "At a charge of +1 it can rearrange, but the best such structure that was found misses being stable by 0.30 eV where it comes nearest: it has 4 O at 1.85 to 1.91 Å, where Zn had 4 O at 1.97 Å, and lies 0.4 Å off the site, and 2 O atoms have moved 0.9 Å off their sites.", "The defect's own relaxation in HSE06 gained 0.04 eV at +1 and 0.00 eV at −1. With self-interaction taken out, the study in r²SCAN traps a hole 0.37 eV from the valence-band top, at a charge of 0. Methods can differ by half an eV or more on such a carrier, even on one structure.", "These further numbers aren't settled. A state at a charge of 0 isn't counted, since a carrier is bound less than in r²SCAN with its self-interaction taken out. If it is counted, then by HSE06's own states, at +1, 0 and −1, (0/−1) lies 0.22 eV above the valence-band top. The energy of so spread a hole depends on the cell. At its one k-point, the perfect crystal's highest filled level lies 0.10 eV below the valence-band top, and the hole gains up to 0.15 eV by exchange with itself.", "No starting structure put a second hole into the first one's distortion, so a state with two may lie lower than any here, which would deepen its level or add one.", "HSE06 often makes so wide a gap too narrow, by a few tenths of an eV or, in the widest, by over 2 eV, so levels may lie further from one edge or both than is given, and one just inside the true gap may be missed."]}, "run_times": {"this_property": ["Our DFT code, r²SCAN single point (4 atoms, 245 k-points): 4 s on 4 vCPUs (Intel Xeon Platinum 8488C).", "Our DFT code, HSE06 single point with band energies (4 atoms, 405 k-points, bands at 1 k-point): 16 s on 16 vCPUs (AMD EPYC).", "Our DFT code, r²SCAN single point with band energies (4 atoms, 486 k-points, bands at 4 k-points): 6 s on 4 vCPUs (Intel Xeon Platinum 8488C).", "Our DFT code, r²SCAN DFPT Γ-point phonons, permittivity and Born charges with their ground state (4 atoms, 600 k-points, 600-point k-mesh for the density and further k-points of its own for the field's response): 44 s on 4 vCPUs (Intel Xeon).", "pydefect, finite-size charge corrections, 15 runs: 2 to 5 s each on 4 vCPUs, summing to 38 s.", "Its runs, timed or not, include those on the perfect crystal, and the semilocal search for the defect's structures."]}}